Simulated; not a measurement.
{"formula": "MnTe", "space_group": "Pnma", "property": "refractive index and optical absorption", "method": {"name": "r²SCAN+rVV10 by independent particles, moved to HSE06's gap, without excitons, local fields, phonons or spin–orbit coupling", "program": "dft", "known_error": "We have no test on magnets, and in our tests on 54 other crystals with direct gaps over 1.2 eV, it missed the refractive index measured below the gap by 3% on average."}, "notes": ["In a magnet one shift for all transitions is crude, and those within an ion's own shell, which colour many such crystals, are missing. If p, d or f levels of Te form a band edge, spin–orbit coupling mixes them, which can brighten a weak or forbidden transition, though not one that parity forbids, and can shrink the spread between polarisations.", "The onsets share the error of HSE06's gap. In our tests on eight chalcogenides of divalent manganese, HSE06 missed the measured gap by 0.3 eV on average, and was about 1 eV too narrow in the one oxide.", "The remaining notes are on the crystal's structure and ground state.", "Without a U, the gap in r²SCAN+rVV10 of a compound with moments on an open d shell can be several times too narrow.", "With spin–orbit coupling a gap in r²SCAN+rVV10 is usually too narrow, so it needn't be nearer the real one than the gap without.", "r²SCAN+rVV10 can choose the wrong magnetic order, or give one to a crystal that really has none."], "caution": "Some of these results are doubtful; see the notes after them.", "structure": {"cell": {"a": 7.043, "b": 4.513, "c": 7.493}, "sites": [["Mn", "4c", 0.1231, 0.25, 0.0955], ["Te", "4c", 0.2387, 0.25, 0.4426]], "relaxed_in": "r²SCAN+rVV10", "starting_structure": "a calculated one from the Materials Project"}, "values": {"refractive_index_at_long_wavelengths": 2.59, "electronic_permittivity": 6.7, "refractive_index_at_589_nm": 2.84, "refractive_index_at_589_nm_by_polarisation": {"along a": 2.88, "along b": 2.85, "along c": 2.78}, "birefringence_at_long_wavelengths": 0.06, "birefringence_at_589_nm": 0.1, "abbe_number": 7.3, "onset_of_direct_absorption_at_1_per_μm_eV": 2.94, "onset_above_band_gap_eV": 0.16, "onset_of_direct_absorption_at_10_per_μm_eV": 3.16, "direct_absorption_at_589_nm_per_μm": 0, "efficiency_of_an_ideal_solar_cell_0.5_μm_thick_by_direct_absorption_percent": 5.6}, "measured": ["Measured on MnTe (hexagonal, P63/mmc): electronic permittivity 11.5 (single crystal, 300 K, unpolarised light, Kramers-Kronig of IR reflectance).", "Measured on MnTe (P63/mmc): refractive index 3.26 (at 589 nm).", "Measured on MnTe (P63/mmc): refractive index 3.24 (in the basal plane, measured between 8 and 14 um, light propagating along c)."], "ground_state": {"method": "r²SCAN+rVV10", "program": "dft", "energy_above_hull_meV_per_atom": 45, "magnetic_order": "antiferromagnetic"}, "notes_on_the_results": {"notes": ["Every transition is moved up by 0.91 eV, which makes the least direct gap 2.80 eV, as in HSE06. The band gap in HSE06 is 2.78 eV, and without phonons nothing is absorbed between the two.", "The transition across r²SCAN+rVV10's least direct gap, at Γ, is weak: its Kane energy 2|p|²/m is 0.19 eV, as a mean over polarisations (0.56 along a, 0.00 along b and 0.00 along c). The first transition at that point whose mean Kane energy is 1 eV or more lies 0.43 eV higher.", "Some polarisation reaches 1 per μm at 2.85 eV, and at 2.99 eV all of them do, a spread of 0.14 eV. By axis, it is first reached at 2.85 eV along a, 2.99 eV along b and 2.98 eV along c.", "Up to 10 eV, the mean ε₂, smoothed by 0.1 eV, has peaks of 10 at 3.8 eV and 8.4 at 7.4 eV.", "Sunlight (AM1.5G) offers 3.3 mA/cm² above the band gap of 2.78 eV, of which a film 500 nm thick on a mirror, with no reflection at its front, absorbs 2.5. With only the radiative loss of a perfect absorber with that gap, a film's efficiency would be 5.6%.", "Spin–orbit coupling, which is left out, narrows the band gap by an estimated 0.14 eV, and may move the onsets by as much. The Abbe number would be lower, with the edge so near to blue light.", "The remaining notes are on the crystal's structure and ground state.", "The crystal's relaxation moved far from the starting structure.", "The crystal's relaxation began in space group P2_1/m with 8 atoms in the primitive cell, and ended within 0.03 Å of the higher symmetry of space group Pnma.", "The crystal lies 45 meV per atom above another structure of this formula, one from our own calculations in space group P4/nmm.", "Another structure of this formula, a measured one (COD 1537607) in space group P6_3/mmc, lies 33 meV per atom below the crystal."]}, "run_times": {"this_property": ["HSE06 single point with band energies (8 atoms, 45 k-points, bands at 11 k-points, spin-polarised): 91 s on 16 vCPUs (Intel Xeon).", "r²SCAN+rVV10 single point with independent-particle optics, 2 runs (8 atoms, 168 k-points, spin-polarised): 44 s (1 k-point for the optics, 36 empty bands) and 4.8 min (63 empty bands, k·p interpolation between the k-points) on 16 vCPUs (AMD EPYC).", "Together these used 1.9 vCPU-hours."]}}